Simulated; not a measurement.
{"formula": "MgPd", "space_group": "P4/mmm", "property": "Bader charges", "method": {"name": "r²SCAN, with Bader's analysis of the density", "program": "our DFT code", "known_error": "In our tests on over 100 crystals, our DFT code's and VASP's mean charges of an element differed by 0.01 e in the median, and by about 0.3 e at most, in perchlorates, where our DFT code's match a calculation with all the electrons."}, "notes": ["A Bader charge is not an oxidation state: in a salt it's usually smaller, and in an alloy it also counts how the atoms share the space.", "Our own script averages the atoms' charges, and gives any maximum of the density on a bond between two like atoms of a non-metal or metalloid to those atoms.", "Electrons between the atoms, as in an electride, count as an atom's unless the density has a maximum there."], "caution": "The crystal's structure or ground state is in some doubt; see the notes after the results.", "values": {"mean_charges_e": {"Mg": 1.58, "Pd": -1.58}, "mean_basin_volumes_Å3": {"Mg": 5.5, "Pd": 25.9}}, "structure": {"cell": {"a": 3.204, "c": 3.056}, "sites": [["Mg", "1a", 0, 0, 0], ["Pd", "1d", 0.5, 0.5, 0.5]], "relaxed_in": "r²SCAN", "starting_structure": "a calculated one from the Open Quantum Materials Database"}, "ground_state": {"method": "r²SCAN", "program": "our DFT code", "energy_above_hull_meV_per_atom": 0, "magnetic_order": "none"}, "notes_on_the_results": {"notes": ["The remaining notes are on the crystal's structure and ground state.", "The crystal's relaxation moved far from the starting structure."]}, "run_times": {"this_property": ["Our DFT code, r²SCAN single point with Bader charges (2 atoms, 6,656 k-points): 6 s on 4 vCPUs (AMD EPYC)."]}}